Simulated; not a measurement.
{"formula": "HfZr3O8", "space_group": "P-1", "property": "band gap", "method": {"name": "HSE06, without phonons or spin–orbit coupling, but for the values that name the coupling", "program": "dft"}, "notes": ["HSE06's band edges were sought on its k-mesh, at points where the ground state's bands lie at or near their edges, and where its own levels pointed to a narrower gap. So a place that symmetry doesn't fix is usually taken from those bands, and is only rough.", "The change that spin–orbit coupling makes to the gap is from HSE06 made self-consistent with it.", "Coordinates of k are in the reciprocal axes of the conventional cell."], "structure": {"cell": {"a": 5.144, "b": 5.322, "c": 10.43, "alpha": 89.94, "beta": 89.92, "gamma": 80.59}, "sites": [["Hf", "2i", 0.2236, 0.2091, 0.2291], ["Zr", "2i", 0.2233, 0.2091, 0.7292], ["Zr", "2i", 0.2245, 0.7098, 0.021], ["Zr", "2i", 0.224, 0.7095, 0.5214], ["O", "2i", 0.0488, 0.9766, 0.8782], ["O", "2i", 0.0497, 0.4786, 0.8709], ["O", "2i", 0.052, 0.9795, 0.3781], ["O", "2i", 0.0527, 0.4774, 0.3706], ["O", "2i", 0.4295, 0.3435, 0.583], ["O", "2i", 0.4305, 0.3447, 0.0842], ["O", "2i", 0.4308, 0.8467, 0.1667], ["O", "2i", 0.4322, 0.8427, 0.6669]], "relaxed_in": "r²SCAN", "starting_structure": "an ordered model of a disordered alloy, made by putting other elements into a structure from the Materials Project or the Crystallography Open Database and relaxing it with the learned potential PET-OMat"}, "values": {"band_gap_eV": 5.29, "gap_type": "indirect", "valence_top_at": "Γ", "conduction_bottom_at": "zone-boundary point k = (0.5, 0, 0)", "least_direct_gap_eV": 5.35, "least_direct_gap_at": "near k = (0.47, −0.15, 0.01)", "band_gap_with_spin_orbit_eV": 5.29, "least_direct_gap_with_spin_orbit_eV": 5.35}, "ground_state": {"method": "r²SCAN", "program": "dft", "energy_above_hull_meV_per_atom": 0, "band_gap_eV": 4.23, "band_gap_with_spin_orbit_eV": 4.23, "magnetic_order": "none"}, "notes_on_the_results": {"on_the_method": {"known_error": "In our tests on crystals other than halides to which it gave 4 to 6 eV, HSE06 missed 14 measured band gaps by 0.4 eV on average, nearly always too narrow, and 28 edges of absorption by as much, either way."}}, "run_times": {"this_property": ["HSE06 single point with band energies, 2 runs (24 atoms): 22 s (16 k-points, bands at 1 k-point) and 35 s (18 k-points, bands at 6 k-points) on 16 vCPUs.", "HSE06+SOC single point with band energies (24 atoms, 16 k-points, bands at 1 k-point): 2.4 min on 32 vCPUs (Intel Xeon).", "Together these used 90 vCPU-minutes."]}}